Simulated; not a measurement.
{"formula": "MgS", "space_group": "P6_3mc", "property": "electronic permittivity and Born charges", "method": {"name": "HSE06 perturbation theory, with the ions held, on the structure from r²SCAN", "program": "dft", "known_error": "In our tests of HSE06 on 19 crystals without moments, the electronic permittivity was typically 2% from the measured one, and at worst 35% too low."}, "notes": ["The indices and the reflectance, at normal incidence, hold well below the gap and above the vibrations, and the polarisability is by Clausius and Mossotti's relation. A single permittivity is a mean over directions, and the single index and the reflectance follow from the mean electronic permittivity. The principal indices are listed lowest first, and the birefringence is their spread.", "Tensors have x along a and y in the plane of a and b, and a Born tensor is that of the atom at its site's listed position, with a row for each direction of the field. An element's sites are numbered in the structure's order.", "The structure's stability wasn't tested in HSE06.", "The remaining notes are on the crystal's structure and ground state.", "The gap in r²SCAN is typically 20 to 30% too narrow, by our tests."], "values": {"electronic_permittivity": 3.75, "refractive_index": 1.94, "principal_refractive_indices": [1.933, 1.933, 1.94], "birefringence": 0.007, "reflectance_below_the_gap": 0.102, "electronic_polarisability_Å3_per_formula_unit": 5.18, "electronic_permittivity_tensor": [[3.74, 0, 0], [0, 3.74, 0], [0, 0, 3.76]], "born_charges_e": [{"site": "Mg1", "mean": 1.86, "tensor": [[1.87, 0, 0], [0, 1.87, 0], [0, 0, 1.84]]}, {"site": "Mg2", "mean": 1.88, "tensor": [[1.86, 0, 0], [0, 1.86, 0], [0, 0, 1.93]]}, {"site": "Mg3", "mean": 1.87, "tensor": [[1.87, 0, 0], [0, 1.87, 0], [0, 0, 1.88]]}, {"site": "S1", "mean": -1.87}, {"site": "S2", "mean": -1.87}, {"site": "S3", "mean": -1.87, "tensor": [[-1.86, 0, 0], [0, -1.86, 0], [0, 0, -1.9]]}]}, "measured": ["Measured on MgS (rock salt, Fm-3m): electronic permittivity 5.1.", "Measured on MgS (rock-salt, Fm-3m): electronic permittivity 5.11.", "Measured on MgS (Fm-3m): refractive index 2.271 (at 589 nm, 298 K).", "Measured on MgS (Fm-3m): refractive index 2.268 (at 589 nm, 298 K)."], "structure": {"cell": {"a": 4.011, "c": 19.543}, "sites": [["Mg", "2a", 0, 0, 0], ["Mg", "2b", "1/3", "2/3", 0.166], ["Mg", "2b", "1/3", "2/3", 0.833], ["S", "2a", 0, 0, 0.1253], ["S", "2b", "1/3", "2/3", 0.2916], ["S", "2b", "1/3", "2/3", 0.9586]], "relaxed_in": "r²SCAN", "starting_structure": "a calculated one from the Alexandria database"}, "ground_state": {"method": "r²SCAN", "program": "dft", "energy_above_hull_meV_per_atom": 29, "magnetic_order": "none"}, "notes_on_the_results": {"notes": ["The remaining notes are on the crystal's structure and ground state.", "The crystal lies 29 meV per atom above another structure of this formula, a measured one (COD 9008672) in space group Fm-3m."]}, "run_times": {"this_property": ["HSE06 single point (12 atoms, 16 k-points): 7 s on 16 vCPUs (AMD EPYC).", "HSE06 DFPT permittivity and Born charges with their ground state (12 atoms, 16 k-points, 72-point k-mesh for the field's response in a reduced basis, 128-point k-mesh for the sum of the electric susceptibility, 9-point k-mesh for the exact exchange in that response): 10 min on 32 vCPUs (Intel Xeon).", "Together these used 5.5 vCPU-hours."]}}